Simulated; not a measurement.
{"material": "amorphous Si₄₀C₃₅N₂₅ at 2.346 g/cm³", "family": "covalent amorphous films", "design": {"base": "Si", "second": "N", "second_percent": 25, "third": "C", "third_percent": 35, "fourth": null, "fourth_percent": 0, "packing": 82}, "nominal_atomic_percent": {"C": 35.0, "N": 25.0, "Si": 40.0}, "method": "One cell of this glass, which learned potentials quenched from the melt and DFT then relaxed. One cell's values scatter about the glass's. Springs hindered gas molecules from forming while it was hot, and where there is Si they also hinder any O from bonding to C or H. The density is an input. So fast a quench leaves far more dangling bonds than a real film has, and the composition may really crystallise or unmix. VASP then calculated the cells in r²SCAN+rVV10 at one k-point, without spin. A cell counts as relaxed if no force is over 0.15 eV/Å. A learned potential proposes how the ions follow a strain or a field, and directions in which it slides are pinned. That can leave one cell's modulus a fifth too high. The moduli are Voigt's averages, an upper bound. Neighbours are counted within 0.4 Å of the sum of their covalent radii but not across four-membered rings, and their means are over the atoms other than hydrogen. The mean bond length averages each kind of bond's median, and leaves out bonds to hydrogen. The formation energy is from the elements' crystals and molecules, whose runs had their own cutoff and k-meshes, with no correction. The electrons' responses are plain r²SCAN's. The spectrum is of independent electrons on a finer mesh, with the empty bands raised by HSE06's shift. The index is at 633 nm, from ε∞ in a finite field, with that spectrum's dispersion. A defect's absorption can pull a cell's index below √ε∞.", "check_against_measurements": {"summary": "Against measurements on deposited films, at their measured densities, this method's mean error, and its root-mean-square error in a change, were: Young's modulus 15% high and 31% (9 cases, and 4 with no value); index 31% high and 76% (10 cases, and 7 with no value); dielectric constant κ 4% low and 23% (13 cases, and 1 with no value). Over amorphous materials of all sorts, they were 1% high and 2% for 50 bond lengths, and 1% high and 13% for 53 coordination numbers. The index did no better than predicting no change. No formation energy or thermal conductivity was compared.", "properties": {"Young's modulus": {"bar": "missed, with an error in a change of 31%, against a bar of 22% and 143% for predicting no change", "least_change_taken_as_resolved": "37%"}, "dielectric constant κ": {"bar": "missed, with an error in a change of 23%, against a bar of 15% and 40% for predicting no change", "least_change_taken_as_resolved": "27%"}, "mean bond length": {"bar": "missed, with an error in a change of 2.7% among films, against a bar of 2% and 22% for predicting no change", "least_change_taken_as_resolved": "4%"}, "mean coordination number": {"bar": "missed, with an error in a change of 13% (15% among films), against a bar of 10% and 69% for predicting no change", "least_change_taken_as_resolved": "17%"}}, "failed": {"refractive index": "an error in a change of 76%, against a bar of 3.5% and 18% for predicting no change"}}, "atoms_in_the_cell": {"C": 34, "N": 24, "Si": 39}, "density_g_per_cm3": 2.346, "youngs_modulus_gpa": 165.484, "mean_coordination": 3.443, "mean_bond_length_angstrom": 1.8, "formation_energy_ev_per_atom": -0.063, "pressure_gpa": -4.41, "bulk_modulus_gpa": 95.027, "shear_modulus_gpa": 68.396, "failures": [], "structure_from_the_learned_potential": {"cubic_cell_side_angstrom": 10.92, "positions_angstrom": {"C": [[7.924, 1.882, 2.697], [7.207, 9.656, 9.22], [10.233, 5.549, 5.495], [0.277, 2.038, 2.701], [1.45, 10.353, 6.235], [2.354, 0.593, 8.695], [4.766, 4.292, 9.043], [1.809, 7.537, 2.482], [10.121, 8.773, 9.376], [7.724, 7.141, 9.79], [3.12, 4.046, 0.22], [4.383, 0.707, 6.617], [1.734, 2.045, 5.649], [5.32, 1.718, 2.708], [4.584, 6.627, 10.763], [10.69, 0.904, 3.529], [1.06, 4.994, 2.208], [10.813, 4.43, 4.963], [0.349, 3.884, 10.174], [3.918, 3.125, 0.55], [9.858, 6.681, 0.55], [9.755, 8.386, 2.398], [4.822, 10.776, 7.588], [9.28, 0.592, 10.769], [7.131, 6.206, 10.822], [1.054, 1.957, 1.456], [5.838, 6.307, 10.9], [1.489, 6.239, 2.422], [6.548, 1.991, 3.263], [7.263, 8.279, 9.421], [10.312, 7.85, 1.216], [2.765, 10.763, 3.525], [0.426, 8.94, 8.8], [0.98, 0.972, 9.209]], "N": [[5.69, 1.133, 10.516], [8.762, 10.277, 4.49], [8.286, 1.86, 5.688], [6.735, 10.092, 1.202], [1.331, 7.317, 6.487], [2.274, 8.196, 10.737], [9.512, 7.971, 6.214], [4.507, 9.593, 10.283], [1.029, 3.847, 7.649], [2.192, 6.078, 9.09], [4.295, 8.66, 2.022], [7.158, 1.192, 8.04], [9.503, 2.489, 8.512], [3.069, 8.663, 8.03], [6.936, 8.307, 3.436], [2.637, 4.934, 5.443], [7.235, 9.661, 6.316], [1.146, 10.314, 1.057], [5.58, 10.208, 3.9], [10.433, 6.191, 8.428], [9.549, 10.761, 7.499], [5.554, 3.442, 8.894], [3.182, 8.033, 4.987], [5.076, 1.246, 5.54]], "Si": [[2.414, 6.51, 5.435], [9.733, 10.138, 2.927], [1.296, 3.754, 0.741], [6.991, 9.614, 4.612], [9.01, 10.241, 9.349], [2.32, 8.767, 6.427], [2.388, 0.504, 1.76], [3.904, 8.291, 0.337], [6.491, 2.381, 5.199], [3.04, 8.701, 3.351], [0.553, 10.57, 7.887], [2.561, 1.035, 6.879], [8.387, 5.741, 1.246], [8.979, 9.602, 6.221], [0.779, 5.066, 8.863], [8.968, 1.26, 4.243], [8.702, 1.53, 7.339], [9.634, 7.048, 9.716], [8.302, 7.375, 2.947], [6.63, 2.09, 9.433], [3.515, 5.414, 9.929], [8.22, 0.219, 1.481], [4.509, 0.636, 3.984], [4.613, 1.546, 0.995], [8.839, 2.44, 10.233], [0.303, 2.703, 8.767], [9.005, 6.742, 5.006], [1.428, 3.791, 5.922], [10.804, 3.865, 3.173], [1.337, 0.561, 4.719], [3.623, 10.151, 8.82], [0.331, 0.661, 0.104], [1.095, 8.555, 1.006], [5.851, 9.268, 2.474], [10.665, 6.783, 6.832], [1.955, 7.842, 9.069], [6.566, 10.485, 7.667], [8.847, 3.383, 1.677], [6.014, 10.345, 10.576]]}}, "structure_relaxed_by_dft": {"cubic_cell_side_angstrom": 10.92, "positions_angstrom": {"C": [[7.89, 1.831, 2.7], [7.239, 9.676, 9.231], [10.266, 5.549, 5.484], [0.29, 2.035, 2.708], [1.442, 10.319, 6.219], [2.338, 0.489, 8.69], [4.865, 4.415, 8.759], [1.803, 7.517, 2.458], [10.117, 8.796, 9.367], [7.726, 7.151, 9.839], [3.052, 3.935, 0.023], [4.364, 0.713, 6.607], [1.678, 2.014, 5.7], [5.291, 1.739, 2.695], [4.521, 6.594, 10.72], [10.68, 0.901, 3.527], [1.035, 4.98, 2.155], [10.868, 4.426, 4.987], [0.111, 3.792, 10.193], [3.928, 3.067, 0.392], [9.829, 6.66, 0.558], [9.719, 8.34, 2.433], [4.833, 10.793, 7.582], [9.318, 0.667, 10.781], [7.09, 6.271, 10.881], [1.059, 1.962, 1.459], [5.781, 6.336, 10.894], [1.481, 6.223, 2.375], [6.512, 2.0, 3.296], [7.33, 8.308, 9.426], [10.276, 7.819, 1.23], [2.74, 10.743, 3.525], [0.43, 8.9, 8.81], [0.961, 0.955, 9.25]], "N": [[5.784, 1.118, 10.549], [8.747, 10.263, 4.48], [8.287, 1.852, 5.676], [6.769, 10.071, 1.22], [1.351, 7.287, 6.48], [2.26, 8.246, 10.734], [9.527, 7.972, 6.169], [4.554, 9.559, 10.273], [1.081, 3.851, 7.692], [2.078, 6.055, 9.146], [4.296, 8.665, 2.013], [7.194, 1.223, 8.112], [9.556, 2.485, 8.419], [3.087, 8.613, 8.029], [6.905, 8.329, 3.468], [2.656, 4.896, 5.42], [7.224, 9.654, 6.335], [1.086, 10.309, 1.1], [5.563, 10.24, 3.9], [10.367, 6.186, 8.426], [9.508, 10.751, 7.499], [5.502, 3.487, 9.18], [3.181, 8.019, 4.971], [5.036, 1.304, 5.538]], "Si": [[2.452, 6.481, 5.439], [9.747, 10.117, 2.917], [1.312, 3.719, 0.694], [6.957, 9.632, 4.638], [9.054, 10.332, 9.322], [2.346, 8.742, 6.424], [2.392, 0.476, 1.753], [3.904, 8.279, 0.33], [6.439, 2.502, 5.241], [3.051, 8.706, 3.341], [0.705, 10.54, 7.957], [2.551, 0.967, 6.869], [8.331, 5.732, 1.293], [8.964, 9.613, 6.228], [0.672, 5.038, 8.898], [8.936, 1.219, 4.246], [8.699, 1.529, 7.318], [9.616, 7.06, 9.719], [8.221, 7.379, 2.953], [6.693, 2.188, 9.51], [3.505, 5.341, 9.785], [8.229, 0.257, 1.474], [4.482, 0.671, 3.99], [4.637, 1.56, 0.974], [9.071, 2.65, 10.22], [0.334, 2.644, 8.717], [9.114, 6.794, 4.909], [1.46, 3.772, 5.951], [10.776, 3.876, 3.164], [1.323, 0.532, 4.721], [3.658, 10.115, 8.82], [0.318, 0.66, 0.119], [1.061, 8.561, 1.001], [5.842, 9.289, 2.483], [10.679, 6.778, 6.835], [1.953, 7.806, 9.076], [6.574, 10.53, 7.689], [8.808, 3.367, 1.757], [6.052, 10.339, 10.588]]}}, "run_times": ["melt and quenches on learned NEPs in LAMMPS, and an anneal on PET-MAD-S 1.6, 6 runs (97 to 103 atoms): 5,071 to 5,693 s each on 4 vCPUs (AMD EPYC).", "r²SCAN+rVV10 relaxation in VASP, 6 runs (97 to 103 atoms): 630 to 1,581 s each on 16 vCPUs (AMD EPYC).", "r²SCAN response to a field in VASP, 3 runs (97 to 103 atoms): 2,438 to 4,486 s each on 16 vCPUs (AMD EPYC).", "r²SCAN response to a field in VASP (again, by damped steps, as the Born charges had missed their sum rule), with no result: 7,417 s on 16 vCPUs (Intel Xeon).", "r²SCAN+rVV10 elastic constants in VASP, 6 runs (97 to 103 atoms): 943 to 1,390 s each on 16 vCPUs (AMD EPYC).", "HSE06 levels in VASP, 4 runs (97 to 103 atoms): 93 to 920 s each on 16 vCPUs (AMD EPYC).", "r²SCAN optical spectrum in VASP, 4 runs (97 to 103 atoms): 449 to 536 s each on 16 vCPUs (AMD EPYC, Intel Xeon).", "r²SCAN response to a field in VASP, with no result: 72 s on 16 vCPUs (AMD EPYC).", "r²SCAN response to a field in VASP (again, by damped steps, as the Born charges had missed their sum rule) (97 atoms): 8,707 s on 16 vCPUs (AMD EPYC).", "r²SCAN+rVV10 force constants in VASP, with no result: 387 s on 16 vCPUs (AMD EPYC).", "r²SCAN+rVV10 force constants in VASP (103 atoms): 1,089 s on 16 vCPUs (AMD EPYC)."]}